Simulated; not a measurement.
{"formula": "K3Pd2H4", "space_group": "Cmcm", "property": "plasma frequency and Fermi velocity", "method": {"name": "r²SCAN", "program": "The DFT code and BoltzTraP2 26.3.1", "known_error": "In our tests on 28 metals, its plasma frequencies missed the measured ones by 13% in the median and were mostly too high, most of all in the magnets Fe and FeSn, at 1.7 and 2.6 times the measured."}, "notes": ["BoltzTraP2 interpolated the bands from 292 irreducible k-points. The sums over the Fermi surface are at 300 K, without spin–orbit coupling. The plasma frequency is Drude's, unscreened. All electrons are taken to have one mean free path λ, which isn't calculated. Correlations that make electrons heavier are left out."], "structure": {"cell": {"a": 6.081, "b": 9.57, "c": 11.116}, "sites": [["K", "4c", 0, 0.3033, 0.25], ["K", "8f", 0, 0.3323, 0.5829], ["Pd", "4a", 0, 0, 0], ["Pd", "4c", 0, 0.9714, 0.25], ["H", "16h", 0.1838, 0.0315, 0.623]], "relaxed_in": "r²SCAN", "starting_structure": "a calculated one from the Open Quantum Materials Database"}, "values": {"plasma_frequency_eV": 3.58, "rms_fermi_velocity_1e5_m_per_s": 7.09, "resistivity_times_mean_free_path_1e-16_ohm_m2": 28.3, "lowest_plasma_frequency_eV": 2.28, "highest_plasma_frequency_eV": 5.17, "resistivity_times_mean_free_path_along_best_axis_1e-16_ohm_m2": 14.3, "resistivity_times_mean_free_path_along_worst_axis_1e-16_ohm_m2": 59.8}, "ground_state": {"method": "r²SCAN", "program": "dft", "energy_above_hull_meV_per_atom": 45, "magnetic_order": "none"}, "notes_on_the_results": {"notes": ["The plasma frequency is 5.17 eV along c, 2.57 along b and 2.28 along a, with a root mean square of 3.58. On their own k-mesh, these sums have 0.18 states per eV and atom at the Fermi level.", "The resistivity times λ is 14.3 × 10⁻¹⁶ Ω m² along c, 50.9 along b and 59.8 along a, with a harmonic mean of 28.3."]}, "run_times": {"this_property": ["r²SCAN single point with band energies, 5 runs (18 atoms, 144 k-points): from 20 s (bands at 129 k-points) to 38 s (bands at 292 k-points) on 16 vCPUs (Intel Xeon), summing to 2.5 min.", "BoltzTraP2, band interpolation and Boltzmann transport, 3 runs (18 atoms, 5 bands): from 2 s (55 irreducible k-points) to 5 s (292 irreducible k-points) on 4 vCPUs (AMD EPYC), summing to 10 s.", "Together these used 40 vCPU-minutes."]}}